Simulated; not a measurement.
{"film": "amorphous In–Ga–Zn oxide (In:Ga:Zn = 2:2:1)", "defect": "one added H", "method": "Plane-wave PAW DFT in VASP 6.6.1, with the potentials In_d, Ga_d_GW, Zn, O and H, at 450 eV, in a periodic amorphous cell of about 72 metal atoms, made self-consistent at the one k-point (¼, ¼, ¼). Each run begins with a rough one in PBEsol, which in a charged cell gives a BRMIX warning, as it starts from neutral atoms. Every run is a single point at a structure that r²SCAN relaxed in our DFT code, in a cell that a learned potential had quenched. A defect's structure is a minimum from a search about one site. It needn't be the lowest there, nor its charge the stable one. The cell has one defect for about 100 O, and a uniform background cancels any charge. Its O are matched to the perfect film's by the least movement, which also names any vacant site, and a distance from the defect is from the nearest of that site and its H. r²SCAN and LAK are meta-GGAs, and HSE06 is a screened hybrid. A quadrupole coupling, as NMR sees it, is C_Q = eQV_zz/h, where V_zz is the largest principal value in size of the electric field gradient at the nucleus, with the atoms at rest and no spin. η is that tensor's asymmetry, from 0 to 1, and near 1 the sign of C_Q means little. Q is 2.85783 for ²H, −25.58 for ¹⁷O, 772 for ¹¹⁵In, 107 for ⁷¹Ga and 122 for ⁶⁷Zn, in mb (Pyykkö, Mol. Phys. 116, 1328, 2018), the last good to 8%. The cores are frozen, so their polarisation is left out. The atoms described are any H, any hydroxyl's O, the nearest metal to any H on metal and, where electrons are trapped, the nearby metal or pair of metals whose spheres gain most s electrons in r²SCAN. Beside an H, those must also match the metals that hold the electrons in our DFT code. If that leaves no O or no metal, the most changed one is added, which is that within 4 Å whose 1s level the defect moves most, up or down. In, Ga and Zn count as bonded to O within 2.65, 2.35 and 2.5 Å, and to H within 2.45, 2.2 and 2.25, and H to O within 1.3.", "film's_making": "The film is modelled by 8 cubic, periodic and stoichiometric cells of 168 atoms, with no surface and no hydrogen of their own. A learned potential cooled each from a melt, at 10 K/ps from 1,900 to 700 K, at no pressure. r²SCAN relaxed the cells to zero pressure, though a cube keeps a shear stress of about 1 GPa, and aged them: it put a vacancy (neutral, and +2) or a proton at each O, or a hydride beside each metal atom, relaxed, undid that and relaxed again, and kept any form that was over 0.04 eV lower with no O–O or metal–metal bond. A wider search can still find lower ones. A sputtered or ALD film isn't made so, and its structure may differ.", "known_errors": "Against PySCF's r²SCAN with all electrons in 11 small molecules, the gradients at In, Ga and Zn were on average 10 to 12% too small with the usual potentials, and 2 to 4% with semicore ones, which free the next s and p shells. With either they were about 4% too small at O, and 3% too large at H. In four cells of amorphous InGaZnO₄, semicore potentials raised In's by 10%, Ga's by 9% and Zn's by 4%. No value here is corrected for that. In five defects' cells with the usual potentials, a cutoff of 600 eV or four k-points moved an element's in r²SCAN by under 1% on average. No larger cell was tried, and no second code has repeated a film.", "lab_check": "Against seven measured couplings of Zn, Ga and O in crystalline oxides and hydroxides, r²SCAN's median miss was 20%, which misses our bar of 15%, LAK's 20% and HSE06's 18%. r²SCAN's were 20 to 26% too small at three Ga, 43% at the one Zn, and up to 17% too large at three O. With semicore potentials, which we tried afterwards, its median miss was 18%. We found none at In or H, or in a film.", "series": "Quadrupole couplings: added H atoms in amorphous In–Ga–Zn oxide (In:Ga:Zn = 2:2:1)", "cell": {"name": "cell 2, site 127", "atoms_with_no_defect": "In28 Ga28 Zn14 O98", "side_Å": 12.9, "film's_density_g/cm³": 5.88}, "charge": "−1", "hydrogen_is": "H on metal", "atoms_within_4_Å_of_the_defect_or_described_below,_by_their_numbers_in_this_cell,_xyz_in_Å": "H 168: 0.00 0.00 0.00; In 11: -0.26 0.81 1.50; O 149: -0.93 -2.19 -0.16; Ga 42: -1.44 1.39 -1.42; Ga 32: 0.86 -2.47 -0.13; O 79: -1.47 2.21 0.20; O 127: 0.27 1.61 -2.16; O 86: 1.27 -1.66 -1.80; O 88: 2.40 -1.47 0.41; O 123: 1.13 -0.37 2.65; O 150: 1.19 2.59 0.79; O 163: -2.06 -0.14 -2.13; Ga 46: -2.23 -2.10 1.15; Ga 48: 2.88 -0.90 -1.29; O 133: -2.40 -0.57 2.18; Zn 61: 1.96 2.42 -1.26; O 136: 3.09 0.84 -1.70; Ga 30: 2.72 -1.25 2.19; In 3: -2.39 -2.22 -1.80; O 142: -0.90 1.88 3.12; Ga 35: 0.37 0.67 -3.77", "about_this_form": ["This form is a minimum in r²SCAN, but not in HSE06. Relaxing it in HSE06 in our DFT code led to another structure, with a move of 0.5 Å. All values here, HSE06's included, are at r²SCAN's structure.", "This form came from a search for H on metal, which usually isn't the lowest at this charge: in r²SCAN a hydroxyl beside a metal–metal bond is often lower."], "nuclei": [{"nucleus": "²H of atom 168", "is": "an H on metal", "neighbours_(and_how_many_O_each_metal_has)": "In at 1.72 Å (5 O); nearest O at 2.38 and 2.66 Å", "C_Q_MHz": {"r²SCAN": 0.057, "LAK": 0.06, "HSE06": 0.057}, "η": {"r²SCAN": 0.25, "LAK": 0.25, "HSE06": 0.25}}, {"nucleus": "¹⁷O of atom 149", "is": "the most changed O within 4 Å", "neighbours_(and_how_many_O_each_metal_has)": "Ga at 1.81 Å (4 O), Ga at 1.84 Å (4 O), In at 2.20 Å (6 O)", "from_the_defect_Å": 2.38, "in_the_perfect_film": "Ga at 1.85 Å (4 O), Ga at 1.87 Å (4 O), In at 2.21 Å (5 O)", "moved_from_there_Å": 1.24, "in_the_perfect_film_in_r²SCAN": {"C_Q_MHz": 5.15, "η": 0.22}, "C_Q_MHz": {"r²SCAN": 5.9, "LAK": 5.65, "HSE06": 6.08}, "η": {"r²SCAN": 0.45, "LAK": 0.43, "HSE06": 0.47}}, {"nucleus": "¹¹⁵In of atom 11", "is": "the nearest metal to an H on metal", "neighbours": "O at 2.05, 2.15, 2.26, 2.40 and 2.64 Å; H at 1.72 Å; nearest metal Ga at 3.20 Å", "from_the_defect_Å": 1.72, "in_the_perfect_film": "O at 2.07, 2.09, 2.13, 2.21 and 2.36 Å; nearest metal Ga at 3.28 Å", "moved_from_there_Å": 0.1, "in_the_perfect_film_in_r²SCAN": {"C_Q_MHz": 327, "η": 0.38}, "C_Q_MHz": {"r²SCAN": -544, "LAK": -539, "HSE06": -571}, "η": {"r²SCAN": 0.85, "LAK": 0.85, "HSE06": 0.84}}], "other_atoms_within_4_Å": {"columns": "the atom (and its neighbours), its distance from the defect in Å, C_Q in MHz in the perfect film in r²SCAN, the same here in r²SCAN, LAK and HSE06, and η here in r²SCAN", "rows": ["Ga 42 (4 O) 2.45 -19.5 -25.0 -25.2 -26.0 0.76", "Ga 32 (4 O) 2.62 21.0 34.8 34.9 36.0 0.08", "O 79 (In2GaZn) 2.66 2.72 -2.34 -2.28 -2.41 0.60", "O 127 (Ga2Zn) 2.71 5.01 5.05 4.78 5.20 0.29", "O 86 (Ga3) 2.76 5.19 5.37 5.08 5.54 0.14", "O 88 (Ga3) 2.85 5.85 6.33 6.02 6.48 0.18", "O 123 (In2Ga) 2.90 6.02 5.22 4.80 5.51 0.08", "O 150 (In2GaZn) 2.95 -2.53 -3.14 -2.97 -3.26 0.69", "O 163 (In2Ga) 2.97 5.21 4.88 4.51 5.13 0.43", "Ga 46 (4 O) 3.27 14.6 12.6 12.6 13.1 0.79", "Ga 48 (4 O) 3.28 19.9 17.9 17.8 18.7 0.73", "O 133 (In2Ga2, was InGa2) 3.30 -3.21 -2.77 -2.65 -2.85 0.29", "Zn 61 (5 O) 3.36 10.8 8.9 9.1 8.8 0.88", "O 136 (Ga2Zn) 3.62 5.63 5.54 5.25 5.67 0.25", "Ga 30 (4 O) 3.71 -24.6 -21.2 -21.2 -22.0 0.15", "In 3 (6 O, was 5 O) 3.72 188 118 115 124 0.81", "O 142 (In2Ga) 3.76 4.46 4.54 4.14 4.86 0.35", "Ga 35 (4 O) 3.85 15.4 17.1 17.1 17.7 0.63"]}, "run_times": ["r²SCAN ground state, with core levels and field gradients, in VASP, 2 runs (168 to 169 atoms): 476 to 610 s each on 16 vCPUs (AMD EPYC, Intel Xeon).", "LAK ground state, with core levels and field gradients, in VASP (169 atoms): 1,374 s on 16 vCPUs (AMD EPYC).", "HSE06 ground state, with core levels and field gradients, in VASP (169 atoms): 4,309 s on 16 vCPUs (Intel Xeon)."]}